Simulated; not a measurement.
{"formula": "Ta3Fe8In", "space_group": "P3m1", "property": "orbital make-up of the electronic states", "method": {"name": "r²SCAN, with Löwdin's projections of the states", "program": "our DFT code", "known_error": "In our tests on 61 crystals, our DFT code and VASP agreed within 0.05 eV on a centre and 1 point on a share nine times in ten, but another choice of orbitals often changes a share by 10 to 60% of itself, and typically moves a centre by 0.1 eV, or by 0.3 for an early metal's d and 0.7 for a metal's p."}, "notes": ["Our DFT code projects the states on free atoms' orbitals, made orthogonal by Löwdin's method, and our own script averages over energy, so counts and shares are approximate.", "A shell's centre is the mean energy of the middle 80% of its filled states, over all its element's atoms, and its marks are the means around their 10% and 90% points. Its count includes its share of the bonds, so a formally empty shell has one too.", "Energies are from the Fermi level, and states are counted down to −12 eV, or −17 for Ta 5d, In 5s and In 5p. A shell may have gaps between its marks, so its centre is a mean and needn't be a level. Weight in a distant band can pull a mark far out, and the centre too.", "Densities of states are of both spins, and are converged to about 5%, except beside narrow peaks and in dips. Those at the Fermi level are averaged over about 0.1 eV, so beside a steep edge they take in its tail.", "The rest of the states lies in shells that aren't named, such as most elements' outer s, or in no orbital, as between the atoms. Most metals' empty p shells aren't projected on, so their neighbours' counts and shares take in part of that weight.", "These states are calculated without spin–orbit coupling, which would split In 5p and Ta 5d.", "The remaining notes are on the crystal's structure and ground state.", "r²SCAN puts the magnetic metals Cr, Fe and Co too low in energy beside many of their compounds, so one that has been made can seem unstable, most of all where that element is among its competing phases.", "r²SCAN can give a metal moments that are too large, or that the real one lacks, and can choose the wrong order."], "values": {"filled_shells": {"Ta 5d": {"electrons_per_atom": 4.1, "centre_eV": -2.66, "lower_mark_eV": -5.0, "upper_mark_eV": -0.6}, "Fe 3d": {"electrons_per_atom": 6.8, "centre_eV": -2.61, "lower_mark_eV": -4.5, "upper_mark_eV": -0.9}, "In 5s": {"electrons_per_atom": 1.2, "centre_eV": -6.98, "lower_mark_eV": -8.9, "upper_mark_eV": -2.5}, "In 5p": {"electrons_per_atom": 2.7, "centre_eV": -3.76, "lower_mark_eV": -6.4, "upper_mark_eV": -1.0}}, "states_at_the_fermi_level_per_eV_per_atom": 0.64, "mean_states_per_eV_per_atom_in_ranges_from_the_fermi_level": {"−1.5 to 0 eV": 0.99, "−0.3 to 0 eV": 0.64, "0 to 0.3 eV": 0.8, "0 to 1.5 eV": 0.85}, "shares_at_the_fermi_level_percent": {"Fe 3d": 57, "Ta 5d": 32, "In 5p": 3, "the rest": 8}, "states_at_the_fermi_level_per_eV_per_atom_of_its_element": {"Ta 5d": 0.82, "Fe 3d": 0.55, "In 5s": 0.015, "In 5p": 0.22}}, "structure": {"cell": {"a": 4.878, "c": 7.935}, "sites": [["Ta", "1a", 0, 0, 0], ["Ta", "1a", 0, 0, 0.3765], ["Ta", "1b", "1/3", "2/3", 0.4952], ["Fe", "1c", "2/3", "1/3", 0.4353], ["Fe", "1c", "2/3", "1/3", 0.9362], ["Fe", "3d", 0.4976, 0.5024, 0.1898], ["Fe", "3d", 0.8351, 0.1649, 0.6821], ["In", "1b", "1/3", "2/3", 0.8745]], "relaxed_in": "r²SCAN", "starting_structure": "a calculated one, made by putting other elements into a structure from the Materials Project or the Crystallography Open Database and relaxing it with the learned potential PET-OMat"}, "ground_state": {"method": "r²SCAN", "program": "our DFT code", "energy_above_hull_meV_per_atom": 23, "magnetic_order": "ferrimagnetic"}, "notes_on_the_results": {"notes": ["Within 1.5 eV of the Fermi level the density of states, per eV and atom and averaged over about 0.1 eV, is highest (1.69) at −1.35 eV. Within 1.5 eV of the Fermi level it is lowest (0.61) at −0.25 eV."]}, "run_times": {"this_property": ["Our DFT code, r²SCAN single point with density of states (12 atoms, 405 k-points, 2,304-point k-mesh for the density of states, spin-polarised): 2.1 min on 16 vCPUs (AMD EPYC)."]}}